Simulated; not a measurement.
{"formula": "CoNi2", "space_group": "I4/mmm", "property": "orbital make-up of the electronic states", "method": {"name": "r²SCAN, with Löwdin's projections of the states", "program": "our DFT code", "known_error": "In our tests on 61 crystals, our DFT code and VASP agreed within 0.05 eV on a centre and 1 point on a share nine times in ten, but another choice of orbitals often changes a share by 10 to 60% of itself, and typically moves a centre by 0.1 eV, or by 0.3 for an early metal's d and 0.7 for a metal's p."}, "notes": ["Our DFT code projects the states on free atoms' orbitals, made orthogonal by Löwdin's method, and our own script averages over energy, so counts and shares are approximate.", "A shell's centre is the mean energy of the middle 80% of its filled states, over all its element's atoms, and its marks are the means around their 10% and 90% points. Its count includes its share of the bonds, so a formally empty shell has one too.", "Energies are from the Fermi level, and states are counted down to −12 eV. A shell may have gaps between its marks, so its centre is a mean and needn't be a level. Weight in a distant band can pull a mark far out, and the centre too.", "Densities of states are of both spins, and are converged to about 5%, except beside narrow peaks and in dips. Those at the Fermi level are averaged over about 0.1 eV, so beside a steep edge they take in its tail.", "The rest of the states lies in shells that aren't named, such as most elements' outer s, or in no orbital, as between the atoms. Most metals' empty p shells aren't projected on, so their neighbours' counts and shares take in part of that weight.", "The remaining notes are on the crystal's structure and ground state.", "r²SCAN puts the magnetic metals Cr, Fe and Co too low in energy beside many of their compounds, so one that has been made can seem unstable, most of all where that element is among its competing phases.", "r²SCAN can give a metal moments that are too large, or that the real one lacks, and can choose the wrong order."], "values": {"filled_shells": {"Co 3d": {"electrons_per_atom": 7.7, "centre_eV": -2.99, "lower_mark_eV": -5.1, "upper_mark_eV": -0.9}, "Ni 3d": {"electrons_per_atom": 8.8, "centre_eV": -2.35, "lower_mark_eV": -4.4, "upper_mark_eV": -0.8}}, "states_at_the_fermi_level_per_eV_per_atom": 0.76, "mean_states_per_eV_per_atom_in_ranges_from_the_fermi_level": {"−1.5 to 0 eV": 1.6, "−0.3 to 0 eV": 0.88, "0 to 0.3 eV": 0.85, "0 to 1.5 eV": 0.87}, "shares_at_the_fermi_level_percent": {"Ni 3d": 54, "Co 3d": 34, "the rest": 12}, "states_at_the_fermi_level_per_eV_per_atom_of_its_element": {"Co 3d": 0.77, "Ni 3d": 0.61}}, "structure": {"cell": {"a": 2.448, "c": 10.573}, "sites": [["Co", "2a", 0, 0, 0], ["Ni", "4e", 0, 0, 0.3338]], "relaxed_in": "r²SCAN", "starting_structure": "a calculated one from the Alexandria database"}, "ground_state": {"method": "r²SCAN", "program": "our DFT code", "energy_above_hull_meV_per_atom": 6, "magnetic_order": "ferromagnetic"}, "notes_on_the_results": {"notes": ["Within 1.5 eV of the Fermi level the density of states, per eV and atom and averaged over about 0.1 eV, is highest (3.07) at −1.30 eV. Within 1.5 eV of the Fermi level it is lowest (0.33) at the upper end of that range."]}, "run_times": {"this_property": ["Our DFT code, r²SCAN single point with density of states (3 atoms, 15×15×15 k-mesh, 27×27×27 k-mesh for the density of states, spin-polarised): 30 s on 16 vCPUs (AMD EPYC)."]}}